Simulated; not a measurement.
{"formula": "GaAlP2", "space_group": "P-4m2", "property": "shifts of the vibrations at Γ with pressure", "method": {"name": "harmonic modes at Γ, from force constants by perturbation theory in r²SCAN, in cells with 2% less and more volume, with the shape and atoms relaxed", "program": "The DFT code, with our own scripts for the modes and their slopes", "known_error": "In our tests on 14 insulators without moments, half of 62 measured slopes, all under 10 cm⁻¹ per GPa, were met within 0.4, and nine in ten within 1.1."}, "notes": ["A Grüneisen parameter is −d ln ν/d ln V, and a slope is that times the frequency over the bulk modulus, both at zero pressure and 0 K.", "In our tests, two codes' Grüneisen parameters differed by up to 0.15 for lines above 170 cm⁻¹, and mostly by up to 0.4 for those from 90 to 150, and none under 90 was compared. For a line near 90 cm⁻¹ that pressure softens fast, they were −5.9 and −4.4.", "Polar modes are taken at their transverse frequencies.", "The remaining notes are on the crystal's structure and ground state.", "The gap in r²SCAN is typically 20 to 30% too narrow, by our tests."], "values": {"highest_mode_slope_cm-1_per_GPa": 6.6, "highest_mode_gruneisen_parameter": 1.34, "least_gruneisen_parameter_of_modes_from_50_cm-1": -1.0, "modes": [{"frequency_cm-1": 131, "symmetry": "E", "allowed_in": "Raman and infrared", "gruneisen_parameter": -1.0, "slope_cm-1_per_GPa": -1.5, "kinetic_energy_and_motion": "P 35%, Al 32%, Ga 32%"}, {"frequency_cm-1": 300, "symmetry": "B2", "allowed_in": "Raman and infrared", "gruneisen_parameter": 1.03, "slope_cm-1_per_GPa": 3.5, "kinetic_energy_and_motion": "Ga 56%, P 27%, Al 18%; stretches Ga–P"}, {"frequency_cm-1": 348, "symmetry": "E", "allowed_in": "Raman and infrared", "gruneisen_parameter": 1.44, "slope_cm-1_per_GPa": 5.6, "kinetic_energy_and_motion": "P 77%, Ga 23%; stretches Ga–P"}, {"frequency_cm-1": 365, "symmetry": "A1", "allowed_in": "Raman", "gruneisen_parameter": 1.14, "slope_cm-1_per_GPa": 4.7, "kinetic_energy_and_motion": "P 100%"}, {"frequency_cm-1": 435, "symmetry": "B2", "allowed_in": "Raman and infrared", "gruneisen_parameter": 1.14, "slope_cm-1_per_GPa": 5.6, "kinetic_energy_and_motion": "Al 65%, P 34%; stretches Al–P"}, {"frequency_cm-1": 438, "symmetry": "E", "allowed_in": "Raman and infrared", "gruneisen_parameter": 1.34, "slope_cm-1_per_GPa": 6.6, "kinetic_energy_and_motion": "Al 51%, P 49%; stretches Al–P"}], "bulk_modulus_GPa": 89, "percent_change_of_axes_for_1_percent_of_volume": {"a": 0.34, "c": 0.33}}, "structure": {"cell": {"a": 3.867, "c": 5.464}, "sites": [["Ga", "1a", 0, 0, 0], ["Al", "1c", 0.5, 0.5, 0.5], ["P", "2g", 0, 0.5, 0.2501]], "relaxed_in": "r²SCAN", "starting_structure": "a calculated one from the Materials Project"}, "ground_state": {"method": "r²SCAN", "program": "dft", "energy_above_hull_meV_per_atom": 4, "magnetic_order": "none"}, "notes_on_the_results": {"notes": ["A separate calculation of its harmonic spectrum, by frozen waves, found no imaginary mode at its own wavevectors."]}, "run_times": {"this_property": ["r²SCAN relaxation in a fixed cell, 5 runs (4 atoms, 490 k-points): from 7 s (1 step) to 12 s (3 steps) on 4 vCPUs (AMD EPYC), summing to 44 s.", "r²SCAN DFPT Γ-point phonons with their ground state, 3 runs (4 atoms, 245 k-points): 17 s each on 4 vCPUs (AMD EPYC), summing to 51 s.", "Together these used 6.3 vCPU-minutes."]}}